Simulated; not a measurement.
{"formula": "CsNa3Hg", "space_group": "P2_1/m", "property": "Bader charges", "method": {"name": "r²SCAN, with Bader's analysis of the density", "program": "our DFT code", "known_error": "In our tests on over 100 crystals, our DFT code's and VASP's mean charges of an element differed by 0.01 e in the median, and by about 0.3 e at most, in perchlorates, where our DFT code's match a calculation with all the electrons."}, "notes": ["Sites are numbered by element in the order of the structure's list, and are given only where an element's atoms differ by 0.05 e or more.", "A Bader charge is not an oxidation state: in a salt it's usually smaller, and in an alloy it also counts how the atoms share the space.", "Our own script averages the atoms' charges, and gives any maximum of the density on a bond between two like atoms of a non-metal or metalloid to those atoms.", "Electrons between the atoms, as in an electride, count as an atom's unless the density has a maximum there.", "The values leave out spin–orbit coupling."], "structure": {"cell": {"a": 9.224, "b": 5.035, "c": 9.618, "beta": 105.95}, "sites": [["Cs", "2e", 0.1829, 0.25, 0.1759], ["Na", "2e", 0.1301, 0.25, 0.6351], ["Na", "2e", 0.625, 0.25, 0.099], ["Na", "2e", 0.6231, 0.25, 0.466], ["Hg", "2e", 0.487, 0.25, 0.7475]], "relaxed_in": "r²SCAN", "starting_structure": "a calculated one from the Alexandria database"}, "values": {"mean_charges_e": {"Cs": 0.52, "Na": 0.46, "Hg": -1.9}, "charges_of_unlike_sites_e": {"Na1": 0.2, "Na2": 0.59, "Na3": 0.59}, "mean_basin_volumes_Å3": {"Cs": 56.0, "Na": 26.0, "Hg": 80.8}}, "ground_state": {"method": "r²SCAN", "program": "our DFT code", "energy_above_hull_meV_per_atom": 10, "magnetic_order": "none"}, "run_times": {"this_property": ["Our DFT code, r²SCAN single point with Bader charges (10 atoms, 210 k-points): 12 s on 16 vCPUs (Intel Xeon)."]}}